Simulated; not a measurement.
{"formula": "CsYSn2Cl8", "space_group": "P-1", "property": "electric field gradients and quadrupole couplings", "method": {"name": "r²SCAN+rVV10", "program": "dft", "known_error": "In our tests on 74 crystals, 83 quadrupole couplings of various elements lay typically 10% from the measured ones, and within 25% four times in five, though small ones can be far off."}, "notes": ["The gradients are for atoms at rest. Vzz is the tensor's principal value of largest size. A coupling is the size of eQVzz/h, for the isotope's tabulated quadrupole moment Q (Stone, IAEA, INDC(NDS)-0833, 2021). A site's number counts its element's sites in the structure's order.", "Spin–orbit coupling is left out, which can move the gradients at and beside Sn. In our tests it moved some heavy elements' by next to nothing, and Bi's in Bi₂Se₃ by over half.", "The remaining notes are on the crystal's structure and ground state.", "The gap of a halide in r²SCAN+rVV10 is typically 25 to 35% too narrow, by our tests."], "caution": "Some of these results are doubtful; see the notes after them.", "structure": {"cell": {"a": 6.033, "b": 6.539, "c": 9.601, "alpha": 80.28, "beta": 85.75, "gamma": 90.34}, "sites": [["Cs", "1a", 0, 0, 0], ["Y", "1b", 0, 0, 0.5], ["Sn", "2i", 0.5227, 0.5237, 0.2497], ["Cl", "2i", 0.2443, 0.8611, 0.3029], ["Cl", "2i", 0.2564, 0.3457, 0.4659], ["Cl", "2i", 0.259, 0.8501, 0.7026], ["Cl", "2i", 0.2378, 0.4425, 0.0898]], "relaxed_in": "r²SCAN+rVV10", "starting_structure": "a calculated one from the Alexandria database"}, "values": {"sites": {"Cs": {"Vzz_1e21_V_per_m2": -10.0, "asymmetry": 0.81, "isotope": "133Cs", "quadrupole_coupling_size_MHz": 0.832, "highest_NQR_line_MHz": 0.166}, "Y": {"Vzz_1e21_V_per_m2": 4.16, "asymmetry": 0.89}, "Sn": {"Vzz_1e21_V_per_m2": -16.9, "asymmetry": 0.3}, "Cl1": {"Vzz_1e21_V_per_m2": 7.15, "asymmetry": 0.35, "Vzz_axis": "at 19° to its shortest bond (to Y)", "isotope": "35Cl", "quadrupole_coupling_size_MHz": 14.1, "highest_NQR_line_MHz": 7.2}, "Cl2": {"Vzz_1e21_V_per_m2": 10.8, "asymmetry": 0.61, "Vzz_axis": "towards a neighbouring Sn", "isotope": "35Cl", "quadrupole_coupling_size_MHz": 21.3, "highest_NQR_line_MHz": 11.3}, "Cl3": {"Vzz_1e21_V_per_m2": 8.2, "asymmetry": 0.67, "Vzz_axis": "at 31° to its shortest bond (to Y)", "isotope": "35Cl", "quadrupole_coupling_size_MHz": 16.2, "highest_NQR_line_MHz": 8.67}, "Cl4": {"Vzz_1e21_V_per_m2": 11.6, "asymmetry": 0.18, "Vzz_axis": "towards a neighbouring Sn", "isotope": "35Cl", "quadrupole_coupling_size_MHz": 22.9, "highest_NQR_line_MHz": 11.5}}}, "ground_state": {"method": "r²SCAN+rVV10", "program": "dft", "energy_above_hull_meV_per_atom": 68, "magnetic_order": "none"}, "notes_on_the_results": {"notes": ["By Löwdin's projections, Cl2's p orbital along the axis of Vzz holds 1.68 electrons, and the two across it 1.88 each on average; Cl3's p orbital along the axis of Vzz holds 1.72 electrons, and the two across it 1.87 each on average; Cl4's p orbital along the axis of Vzz holds 1.65 electrons, and the two across it 1.90 each on average. These counts move charge from anions to cations, so they compare only between sites with like neighbours, and to about 0.03 electron. In our tests such counts followed large changes of a gradient, but not always those of about 10%.", "Where the asymmetry is near 1, Vzz's sign and axis say little.", "The remaining notes are on the crystal's structure and ground state.", "The crystal's relaxation moved far from the starting structure."]}, "run_times": {"this_property": ["r²SCAN+rVV10 single point with electric field gradients (12 atoms, 120 k-points): 6 s on 16 vCPUs (AMD EPYC).", "r²SCAN+rVV10 single point (12 atoms, 120 k-points): 14 s on 16 vCPUs (Intel Xeon).", "Together these used 5.3 vCPU-minutes."]}}